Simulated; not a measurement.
{"formula": "SrAu2Ga", "space_group": "R-3m", "property": "plasma frequency and Fermi velocity", "method": {"name": "r²SCAN", "program": "The DFT code and BoltzTraP2 26.3.1", "known_error": "In our tests on 28 metals, its plasma frequencies missed the measured ones by 13% in the median and were mostly too high, most of all in the magnets Fe and FeSn, at 1.7 and 2.6 times the measured."}, "notes": ["BoltzTraP2 interpolated the bands from 264 irreducible k-points. The sums over the Fermi surface are at 300 K, without spin–orbit coupling. The plasma frequency is Drude's, unscreened. All electrons are taken to have one mean free path λ, which isn't calculated. Correlations that make electrons heavier are left out."], "structure": {"cell": {"a": 4.509, "c": 16.16}, "sites": [["Sr", "3a", 0, 0, 0], ["Au", "6c", 0, 0, 0.2053], ["Ga", "3b", 0, 0, 0.5]], "relaxed_in": "r²SCAN", "starting_structure": "a calculated one from the Alexandria database"}, "values": {"plasma_frequency_eV": 6.42, "rms_fermi_velocity_1e5_m_per_s": 9.69, "resistivity_times_mean_free_path_1e-16_ohm_m2": 12.4, "lowest_plasma_frequency_eV": 2.81, "highest_plasma_frequency_eV": 7.6, "resistivity_times_mean_free_path_along_best_axis_1e-16_ohm_m2": 9.04, "resistivity_times_mean_free_path_along_worst_axis_1e-16_ohm_m2": 49.0}, "ground_state": {"method": "r²SCAN", "program": "dft", "energy_above_hull_meV_per_atom": 87, "magnetic_order": "none"}, "notes_on_the_results": {"notes": ["The plasma frequency is 7.60 eV in the ab plane and 2.81 along c, with a root mean square of 6.42. On their own k-mesh, these sums have 0.40 states per eV and atom at the Fermi level.", "The resistivity times λ is 9.04 × 10⁻¹⁶ Ω m² in the ab plane and 49.0 along c, with a harmonic mean of 12.4.", "The remaining notes are on the crystal's structure and ground state.", "Another structure of this formula, one from Alexandria in space group Pnma, lies 56 meV per atom below the crystal."]}, "run_times": {"this_property": ["r²SCAN single point with band energies, 3 runs (4 atoms, 675 k-points): from 14 s (bands at 264 k-points) to 19 s (bands at 320 k-points) on 4 vCPUs (Intel Xeon), summing to 51 s.", "BoltzTraP2, band interpolation and Boltzmann transport, 2 runs (4 atoms, 3 bands): 8 s (80 irreducible k-points) and 9 s (264 irreducible k-points) on 4 vCPUs (AMD EPYC).", "Together these used 4.5 vCPU-minutes."]}}